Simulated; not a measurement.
{"formula": "HfZrMnRh", "space_group": "P4mm", "property": "surface energy and work function", "of": {"face": "(1 0 1)", "terminations": ["Hf, with Rh at 0.70 Å beneath it as cut", "Mn, with Zr at 0.75 Å beneath it as cut"]}, "method": {"name": "r²SCAN on a slab", "program": "dft", "known_error": "In our r²SCAN tests, work functions were 0.2 eV too low on average and up to 0.7 (37 faces of 16 crystals), and five elements' mean surface energies within 21% of measurement; compounds' are untested."}, "notes": ["The slab has no spin, so any moment that Mn would take up at the face is left out.", "The surface stress is rough: in our test on one face of a metal, it went from 0.8 to 1.9 N/m with the mesh and the thickness.", "The slab's two sides differ, so its energy and stress are their means, and any pair of numbers is in the order of the terminations.", "The slab is bare and stoichiometric. A learned potential (PET-OMat) chose its cut and starting positions, from which r²SCAN relaxed it, with its middle held. A reconstruction may have been missed, and no other thickness was tried.", "The values leave out spin–orbit coupling."], "values": {"mean_surface_energy_J_per_m2": 2.55, "work_function_eV": [3.65, 3.9], "mean_tensile_surface_stress_averaged_over_directions_N_per_m": 1.9, "outer_atoms_move_out_from_slab_middle_A": [{"Hf": -0.14}, {"Mn": -0.31}]}, "structure": {"cell": {"a": 3.206, "c": 6.424}, "sites": [["Hf", "1a", 0, 0, 0], ["Zr", "1a", 0, 0, 0.477], ["Mn", "1b", 0.5, 0.5, 0.2372], ["Rh", "1b", 0.5, 0.5, 0.7426]], "relaxed_in": "r²SCAN", "starting_structure": "a calculated one from the Alexandria database", "slab": {"atoms": 20, "thickness_A": 14.3, "surface_cell": {"a": 3.21, "b": 7.18, "gamma": 90.0}}}, "ground_state": {"method": "r²SCAN", "program": "dft", "energy_above_hull_meV_per_atom": 50, "magnetic_order": "none"}, "notes_on_the_results": {"notes": ["The cut breaks 8.7 Hf–Mn (2.73 Å), 8.7 Hf–Rh (2.81 Å), 8.7 Zr–Mn (2.74 Å), 8.7 Zr–Rh (2.84 Å), 4.3 Hf–Hf (3.21 Å), 4.3 Hf–Zr (3.36 Å), 4.3 Mn–Mn (3.21 Å), 4.3 Mn–Rh (3.25 Å), 4.3 Rh–Rh (3.21 Å) and 4.3 Zr–Zr (3.21 Å) bonds per nm², for the two new faces together.", "Another cut of this face gives 2.55 J/m², as the mean of its two sides."]}, "run_times": {"this_property": ["The learned potential PET-OMat, first guess at the structure, which DFT may not use (4 atoms): 9 s on 4 vCPUs (AMD EPYC).", "The learned potential PET-OMat, screening and relaxations of candidate slabs, 3 runs (at most 112 atoms): from 29 s (1 face) to 1.9 min (14 faces) on 16 vCPUs (Intel Xeon), summing to 3.2 min.", "r²SCAN relaxation in a fixed cell (8 atoms, 144 k-points, cell with vacuum, 4 steps): 33 s on 4 vCPUs (Intel Xeon).", "r²SCAN relaxation in a fixed cell, 4 runs (cell with vacuum, 6 steps): from 41 s (20 atoms, 72 k-points) to 2.5 min (40 atoms, 36 k-points) on 16 vCPUs, summing to 6.2 min.", "r²SCAN single point, 5 runs: from 27 s (4 atoms, 3,179 k-points) to 91 s (8 atoms, 1,785 k-points) on 4 vCPUs (Intel Xeon), summing to 4.5 min.", "r²SCAN single point, 4 runs (cell with vacuum): from 29 s (20 atoms, 136 k-points) to 2.6 min (40 atoms, 85 k-points) on 16 vCPUs, summing to 6.4 min.", "Together these used 4.6 vCPU-hours.", "These runs were for 5 cuts of its faces together."]}}